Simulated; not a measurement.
{"formula": "Bi2CuRuO6", "space_group": "P2_1/c", "property": "magnetic ground state among collinear orders", "method": {"name": "r²SCAN+U (U = 3 eV on Cu)", "program": "dft", "known_error": "It can choose the wrong order, or give one to a crystal that really has none, and on three antiferromagnets of divalent Cu in our tests, r²SCAN with a U made the strongest coupling 1.3 to 1.9 times the measured one. Its competing phases and elements may have used any of our builds. Put on one zero, their energies agreed within 0.13 meV per atom in nine of ten, but about one magnetic run in fifty ended in another state."}, "notes": ["The moments are spins alone, and a site's is that within a sphere whose radius is about 0.4 of its atom's shortest bond. That holds only a third to three quarters of a 4d or 5d ion's spin.", "A label such as O1 counts that element's sites, in the structure's order.", "The values with spin–orbit coupling rest on a further run, with no atom moved and the spins started along c. All the others leave it out.", "The ground state's two gaps alone don't show whether spin–orbit coupling has inverted the bands.", "With spin–orbit coupling a gap in r²SCAN+U is usually too narrow, unless the bands are inverted, so it needn't be nearer the real one than the gap without.", "The magnetic orders were compared without spin–orbit coupling, which is strong on Ru, and can change which is lowest."], "caution": "Some of these results are doubtful; see the notes after them.", "structure": {"cell": {"a": 5.493, "b": 6.131, "c": 9.166, "beta": 125.37}, "sites": [["Bi", "4e", 0.2412, 0.0633, 0.7486], ["Cu", "2a", 0, 0, 0], ["Ru", "2d", 0.5, 0, 0.5], ["O", "4e", 0.1488, 0.1505, 0.459], ["O", "4e", 0.2921, 0.7181, 0.4395], ["O", "4e", 0.3697, 0.0478, 0.2507]], "relaxed_in": "r²SCAN+U (U = 3 eV on Cu)", "starting_structure": "a calculated one from the Alexandria database"}, "values": {"magnetic_order": "antiferromagnetic", "kind_of_order_is_decided_in_this_method": true, "net_moment_μB_per_formula_unit": 0.0, "site_moments_μB": {"Ru": [1.39, -1.39], "O1": [0.09, -0.09], "O2": [0.1, -0.1], "O3": [0.07, -0.07]}, "with_spin_orbit": {"sizes_of_spin_moments_μB": {"Ru": 1.36}}, "without_it_on_the_same_k_points": {"sizes_of_spin_moments_μB": {"Ru": 1.39}}, "list_of_orders": [{"order": "the ground state's order (spins opposed in none of the Ru–Ru pairs at 5.47 Å, all at 5.52 Å and none at 6.11 Å)", "energy_meV_per_magnetic_atom": -33}, {"order": "spins opposed in none of the Ru–Ru pairs at 5.47 Å, half at 5.52 Å and all at 6.11 Å", "energy_meV_per_magnetic_atom": -22}, {"order": "spins opposed in all of the Ru–Ru pairs at 5.47 Å, half at 5.52 Å and all at 6.11 Å", "energy_meV_per_magnetic_atom": -14.9}, {"order": "spins opposed in all of the Ru–Ru pairs at 5.47 Å, half at 5.52 Å and none at 6.11 Å", "energy_meV_per_magnetic_atom": -11.6}, {"order": "parallel spins", "energy_meV_per_magnetic_atom": 0}]}, "ground_state": {"method": "r²SCAN+U", "program": "dft", "energy_above_hull_meV_per_atom": 78}, "notes_on_the_results": {"notes": ["By their coarse meshes of k-points, the list's energies can be several meV off.", "Spins are parallel out to 5.49 Å, and opposed in all of the Ru–Ru pairs at 5.51 Å and in all at 5.61 Å. The spins form alternating (001) layers, 3.7 Å apart.", "This is the lowest state found from 22 collinear starts. The list's distances and energies, per Ru, are from rougher runs with fewer k-points, on the structure relaxed from parallel spins. With the two compared states relaxed and with the full k-points, this state lies 42 meV per Ru below parallel spins. The list leaves out further states, from −8.6 up.", "The crystal has moments on Ru, which has no U, and in our tests on such compounds so narrow a gap in r²SCAN+U was typically a seventh of HSE06's."]}}